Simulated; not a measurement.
{"formula": "La3CS2", "space_group": "Fddd", "property": "band gap", "method": {"name": "HSE06, without phonons or spin–orbit coupling", "program": "dft", "known_error": "In our tests HSE06 closed several narrow gaps, of up to 0.3 eV, and an optical one of 0.75 eV. A zero can also be false where the real crystal has a lower symmetry."}, "notes": ["The calculation keeps the crystal's symmetry, so it could miss a gap that needs orbitals or charges to order, or atoms to pair."], "structure": {"origin_choice": 2, "cell": {"a": 8.241, "b": 11.599, "c": 24.355}, "sites": [["La", "16e", 0.3473, 0.125, 0.125], ["La", "32h", 0.1124, 0.3619, 0.2139], ["C", "16g", 0.125, 0.125, 0.0408], ["S", "16g", 0.125, 0.125, 0.377], ["S", "16g", 0.125, 0.125, 0.5443]], "relaxed_in": "r²SCAN", "starting_structure": "a calculated one from the Alexandria database"}, "values": {"band_gap_eV": 0.0}, "ground_state": {"method": "r²SCAN", "program": "dft", "energy_above_hull_meV_per_atom": 8, "band_gap_eV": 0.0, "magnetic_order": "none"}, "run_times": {"this_property": ["HSE06 single point with band energies (24 atoms, 32 k-points, bands at 7 k-points): 53 s on 32 vCPUs (Intel Xeon)."]}}